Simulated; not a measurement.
{"formula": "Na2MgMnO4", "space_group": "P2/m", "property": "electric field gradients and quadrupole couplings", "method": {"name": "r²SCAN+U (U = 1.7 eV on Mn)", "program": "dft", "known_error": "In our tests on 74 crystals, none a known magnet or with a U, 83 quadrupole couplings lay typically 10% from the measured ones, but small ones can be far off, and in four salts with nearly degenerate d orbitals Fe's Mössbauer splittings were mostly 1.6 to 3 times too large."}, "notes": ["The gradients are for atoms at rest. Vzz is the tensor's principal value of largest size. A coupling is the size of eQVzz/h, for the isotope's tabulated quadrupole moment Q (Stone, IAEA, INDC(NDS)-0833, 2021). A site's number counts its element's sites in the structure's order.", "The gradients are those of the magnetic state, whose order, uneven filling of the orbitals or slight distortion can give a site a gradient or an asymmetry that the structure's symmetry forbids. Where it makes a site's atoms differ, the largest is given. An NQR line leaves out the hyperfine field of that order, which would split it.", "The remaining notes are on the crystal's structure and ground state.", "In our tests on oxides, the gap in r²SCAN with a U missed measured ones by 0.5 eV on average, and was about as often too wide as too narrow.", "r²SCAN+U can choose the wrong magnetic order, or give one to a crystal that really has none."], "values": {"sites": {"Na1": {"Vzz_1e21_V_per_m2": -0.99, "asymmetry": 0.58, "Vzz_axis": "at 47° to its shortest bond (to O)", "isotope": "23Na", "quadrupole_coupling_size_MHz": 2.5, "highest_NQR_line_MHz": 1.32}, "Na2": {"Vzz_1e21_V_per_m2": -1.88, "asymmetry": 0.42, "Vzz_axis": "at 46° to its shortest bond (to O)", "isotope": "23Na", "quadrupole_coupling_size_MHz": 4.72, "highest_NQR_line_MHz": 2.42}, "Mg": {"Vzz_1e21_V_per_m2": 1.45, "asymmetry": 0.16, "isotope": "25Mg", "quadrupole_coupling_size_MHz": 6.99, "highest_NQR_line_MHz": 2.09}, "Mn": {"Vzz_1e21_V_per_m2": -6.92, "asymmetry": 0.31, "isotope": "55Mn", "quadrupole_coupling_size_MHz": 55.2, "highest_NQR_line_MHz": 16.3}, "O1": {"Vzz_1e21_V_per_m2": 8.24, "asymmetry": 0.15, "isotope": "17O", "quadrupole_coupling_size_MHz": 5.1, "highest_NQR_line_MHz": 1.52}, "O2": {"Vzz_1e21_V_per_m2": -8.78, "asymmetry": 0.35, "isotope": "17O", "quadrupole_coupling_size_MHz": 5.44, "highest_NQR_line_MHz": 1.59}}}, "structure": {"cell": {"a": 5.162, "b": 2.962, "c": 5.553, "beta": 107.83}, "sites": [["Na", "1a", 0, 0, 0], ["Na", "1e", 0.5, 0.5, 0], ["Mg", "1f", 0, 0.5, 0.5], ["Mn", "1g", 0.5, 0, 0.5], ["O", "2m", 0.2543, 0, 0.6971], ["O", "2n", 0.2858, 0.5, 0.3039]], "relaxed_in": "r²SCAN+U (U = 1.7 eV on Mn)", "starting_structure": "a calculated one, made by putting other elements into a structure from the Materials Project or the Crystallography Open Database and relaxing it with the learned potential PET-OMat"}, "ground_state": {"method": "r²SCAN+U", "program": "dft", "energy_above_hull_meV_per_atom": 0, "magnetic_order": "antiferromagnetic"}, "run_times": {"this_property": ["r²SCAN+U single point with electric field gradients (16 atoms, 240 k-points, spin-polarised): 14 s on 16 vCPUs (AMD EPYC)."]}}